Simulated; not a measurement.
{"formula": "Y2S3", "space_group": "Pnma", "property": "point defect", "of": {"defect": "Y vacancy", "site": ["Y", "4c", 0.1916, 0.25, 0.5046]}, "method": {"name": "HSE06 supercell at one k-point, with the atoms held where r²SCAN left them after a search in PBEsol, and corrected for its size", "program": "VASP 6.6.1, with our DFT code for the band gap and the permittivities, and pydefect 0.10.1 for the correction"}, "notes": ["At a charge of −1 or above, the vacancy's holes can bond the anions around it in many ways. So further starting structures brought those anions together, or moved one towards the empty site. The most promising new structures, if any, were also relaxed in r²SCAN, and count where it finds them clearly lower. A still lower one isn't ruled out.", "Only the nearest neighbours are listed, so longer bonds may be left out.", "The remaining notes are on the crystal's structure and ground state.", "A real form can lie above another if it is made at high pressure or temperature. DFT can also misrank two forms, as r²SCAN puts rutile above anatase, and hcp Co above bcc."], "caution": "Some of these results are doubtful; see the notes after them.", "values": {"host_band_gap_eV": 1.45, "stable_charges": null, "transition_levels": [{"charges": "+1/-3", "above_valence_band_eV": null, "below_conduction_band_eV": null}]}, "structure": {"cell": {"a": 10.638, "b": 3.872, "c": 10.512}, "sites": [["Y", "4c", 0.0099, 0.25, 0.1869], ["Y", "4c", 0.1916, 0.25, 0.5046], ["S", "4c", 0.1188, 0.25, 0.9445], ["S", "4c", 0.273, 0.25, 0.1949], ["S", "4c", 0.4535, 0.25, 0.8729]], "relaxed_in": "r²SCAN", "starting_structure": "a calculated one from the Materials Project"}, "ground_state": {"method": "r²SCAN", "program": "our DFT code", "energy_above_hull_meV_per_atom": 17, "magnetic_order": "none"}, "notes_on_the_results": {"notes": ["Charges from +1 to −3 were calculated, in a supercell of 60 atoms whose images lie 10.5 Å apart. There, at one mean-value k-point, away from Γ, VASP relaxed 38 defect structures with PBEsol, and then, with r²SCAN, the best at each charge that the defect held. A relaxation stops, often at its first step in the second functional, once it is predicted to gain under 4 meV more in the first or 8 meV in the second, and that gain is counted. One that runs out of steps may have up to 50 meV left. The size correction (after Kumagai and Oba) uses a static permittivity of 16.5 to 18.2 by axis. Of two sites it is on the one that is lowest at a charge of −3, by 0.07 eV in PBEsol. Its other charges were started only there, and on another site its levels may differ.", "VASP then ran HSE06 on three of the defect's structures and on the perfect cell, with the atoms held. Those are the states that were stable in r²SCAN or might become so, and the hybrid hasn't tested any other charge. The valence-band top is the perfect cell's highest level, moved by r²SCAN's step from its k-point to the true top, and the gap of 1.5 eV is HSE06's by our DFT code.", "As the Fermi level rises through the gap, the defect's charge seems to go from +1 to −3. (+1/−3) isn't settled: at a charge of −2, its hole might trap itself in so polar a crystal, and no distortion that would trap it was calculated. Whatever that state's energy, the charges −1 and −3 cross 0.92 eV above the valence-band top and 0.53 eV below the conduction-band bottom. The charge of +1 may not be stable at all, since the state at a charge of −2 may lie lower.", "Counting from the valence-band top, the study from r²SCAN's energies, in the same gap, has (+1/−3) unsettled at 0.92 eV.", "At a charge of −3, its 8 nearest S (at first 2.81 to 3.37 Å away) move about 0.1 Å outwards. At a charge of +1, one S atom nearby moves 2.3 Å towards the site, and then has 2 S at 2.10 Å.", "These further numbers aren't settled. By HSE06's own states, at +1, −1 and −3, (+1/−3) lies 0.48 eV below the conduction-band bottom.", "The remaining notes are on the crystal's structure and ground state.", "The crystal lies 17 meV per atom above another structure of this formula, one built by analogy with a form of Tm₂S₃, in space group Ia-3.", "Another structure of this formula, a measured one (COD 4030479) in space group P2_1/m, lies 7 meV per atom below the crystal.", "At its size, the gap in r²SCAN is typically 20 to 40% too narrow, by our tests, and can be under half the real one."], "on_the_method": {"known_error": "This sort of defect wasn't checked systematically, but donors' levels deeper than 0.1 eV were 0.3 eV from measured ones on average, and anion vacancies' 0.5 eV."}}, "run_times": {"this_property": ["Our DFT code, r²SCAN single point (20 atoms, 24 k-points): 11 s on 4 vCPUs (Intel Xeon).", "Our DFT code, HSE06 single point (20 atoms, 32 k-points): 57 s on 32 vCPUs (Intel Xeon).", "Our DFT code, r²SCAN single point with band energies (20 atoms, 48 k-points, bands at 4 k-points): 18 s on 4 vCPUs (Intel Xeon).", "Our DFT code, r²SCAN DFPT Γ-point phonons, permittivity and Born charges with their ground state (20 atoms, 72 k-points, further k-points of its own for the field's response): 2.7 min on 16 vCPUs (AMD EPYC).", "pydefect, finite-size charge corrections, 41 runs: 1 to 4 s each on 4 vCPUs (AMD EPYC), summing to 96 s.", "Its runs, timed or not, include those on the perfect crystal, and the semilocal search for the defect's structures."]}}